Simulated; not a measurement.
{"formula": "CeMo6Se8", "space_group": "R-3", "property": "orbital make-up of the electronic states", "method": {"name": "r²SCAN, with Löwdin's projections of the states", "program": "our DFT code", "known_error": "In our tests on 61 crystals, our DFT code and VASP agreed within 0.05 eV on a centre and 1 point on a share nine times in ten, but another choice of orbitals often changes a share by 10 to 60% of itself, and typically moves a centre by 0.1 eV, or by 0.3 for an early metal's d and 0.7 for a metal's p."}, "notes": ["Our DFT code projects the states on free atoms' orbitals, made orthogonal by Löwdin's method, and our own script averages over energy, so counts and shares are approximate.", "A shell's centre is the mean energy of the middle 80% of its filled states, over all its element's atoms, and its marks are the means around their 10% and 90% points. Its count includes its share of the bonds, so a formally empty shell has one too.", "Energies are from the Fermi level, and states are counted down to −12 eV, or −17 for Ce 5d, Mo 4d and Se 4p. A shell may have gaps between its marks, so its centre is a mean and needn't be a level. Weight in a distant band can pull a mark far out, and the centre too.", "Densities of states are of both spins, and are converged to about 5%, except beside narrow peaks and in dips. Those at the Fermi level are averaged over about 0.1 eV, so beside a steep edge they take in its tail.", "The rest of the states lies in shells that aren't named, such as most elements' outer s, or in no orbital, as between the atoms. Most metals' empty p shells aren't projected on, so their neighbours' counts and shares take in part of that weight.", "The d shell of Ce is wide enough to take in part of the neighbours' states, so its weight in the filled states and at the Fermi level can be too high.", "These states are calculated without spin–orbit coupling, which would split Ce 4f and Se 4p.", "The remaining notes are on the crystal's structure and ground state.", "r²SCAN leaves the 4f electron of trivalent Ce at the Fermi level, which can make an insulator a metal. A partly filled 4f shell has several states in r²SCAN, and a calculation can end in one that is up to 0.1 eV per atom above the lowest.", "r²SCAN can give a metal moments that are too large, or that the real one lacks, and can choose the wrong order."], "caution": "The crystal's structure or ground state is in some doubt; see the notes after the results.", "values": {"filled_shells": {"Ce 5d": {"electrons_per_atom": 1.7, "centre_eV": null, "lower_mark_eV": null, "upper_mark_eV": -0.9}, "Ce 4f": {"electrons_per_atom": 1.3, "centre_eV": -0.58, "lower_mark_eV": -2.2, "upper_mark_eV": -0.3}, "Mo 4d": {"electrons_per_atom": 5.2, "centre_eV": -2.46, "lower_mark_eV": -6.0, "upper_mark_eV": -0.6}, "Se 4p": {"electrons_per_atom": 4.4, "centre_eV": -3.53, "lower_mark_eV": -5.5, "upper_mark_eV": -1.4}}, "states_at_the_fermi_level_per_eV_per_atom": 0.52, "mean_states_per_eV_per_atom_in_ranges_from_the_fermi_level": {"−1.5 to 0 eV": 0.78, "−0.3 to 0 eV": 0.48, "0 to 0.3 eV": 0.22, "0 to 1.5 eV": 0.54}, "shares_at_the_fermi_level_percent": {"Mo 4d": 62, "Se 4p": 28, "Ce 4f": 4, "Ce 5d": 2, "the rest": 4}, "states_at_the_fermi_level_per_eV_per_atom_of_its_element": {"Ce 5d": 0.18, "Ce 4f": 0.33, "Mo 4d": 0.8, "Se 4p": 0.27}}, "structure": {"cell": {"a": 9.557, "c": 12.01}, "sites": [["Ce", "3a", 0, 0, 0], ["Mo", "18f", 0.0154, 0.1678, 0.408], ["Se", "6c", 0, 0, 0.2416], ["Se", "18f", 0.0013, 0.6283, 0.7491]], "relaxed_in": "r²SCAN", "starting_structure": "a calculated one from the Materials Project"}, "ground_state": {"method": "r²SCAN", "program": "our DFT code", "energy_above_hull_meV_per_atom": 0, "magnetic_order": "ferromagnetic", "kind_of_order_is_decided_in_this_method": false}, "notes_on_the_results": {"notes": ["Part of Ce 5d lies far down, among the s bands, which pull its lower mark down to −12.2 eV, and can pull its centre too, which comes out at −4.33 eV, so neither is given as a value.", "Within 1.5 eV of the Fermi level the density of states, per eV and atom and averaged over about 0.1 eV, is highest (2.16) at +1.45 eV. Unaveraged, it is under 0.002, as in a gap or a very light band, from about +0.78 to +1.13 eV.", "The remaining notes are on the crystal's structure and ground state.", "The magnetic order is undecided, since the lowest states are too close to rank with confidence.", "A distortion to a lower symmetry strains the crystal by up to 0.2% and shifts atoms by up to 0.01 Å, which is averaged out in the structure that is given."]}, "run_times": {"this_property": ["Our DFT code, r²SCAN single point with density of states, 2 runs (15 atoms, 10×10×10 k-mesh for the density of states, spin-polarised): 14 min (5×5×5 k-mesh) and 31 min (8×8×8 k-mesh) on 32 vCPUs (AMD EPYC).", "Our DFT code, r²SCAN single point with density of states, with its SCF unconverged (15 atoms, 8×8×8 k-mesh, 10×10×10 k-mesh for the density of states, spin-polarised): 24 min on 16 vCPUs (AMD EPYC).", "Together these used 30 vCPU-hours."]}}